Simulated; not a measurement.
{"formula": "Cu2ZnSnSeS3", "space_group": "P1", "property": "Raman spectrum", "method": {"name": "harmonic modes at Γ, from force constants, Born charges and Raman tensors by perturbation theory in r²SCAN, with Placzek's formula for a powder's areas at 532 nm and 300 K, off resonance", "program": "The DFT code, with our own scripts for the modes, their symmetries and their areas", "known_error": "In our tests on 40 insulators, half of 110 measured Raman lines were met within 1.4%, and nine in ten within 7%."}, "notes": ["Strongest means of largest area. Widths aren't calculated, and a narrow line may stand taller.", "Only a few kinds of bond are examined in naming a mode's motion, so it may also stretch others.", "Copper's filled 3d levels lie too high in r²SCAN, which often makes the gap far too narrow, so the electrons' response may be several times too large.", "Stability away from Γ wasn't calculated.", "The values leave out spin–orbit coupling.", "The remaining notes are on the crystal's structure and ground state.", "r²SCAN puts Cu's and Ag's filled d levels too high, so such a compound's gap is typically 0.6 to 1.1 eV too narrow, and can close."], "caution": "Some of these results are doubtful; see the notes after them.", "values": {"lines_allowed_by_symmetry": 21, "strongest_line_cm-1": null, "strongest_line_percent_of_area": null, "strongest_line_efficiency_1e-9_per_cm_per_sr": null, "total_efficiency_1e-9_per_cm_per_sr": null, "lines": [{"frequency_cm-1": 71, "symmetry": "A", "area_percent_of_strongest": null, "kinetic_energy_and_motion": "Cu 62%"}, {"frequency_cm-1": 75, "symmetry": "A", "area_percent_of_strongest": null, "kinetic_energy_and_motion": "Cu 61%"}, {"frequency_cm-1": 86, "symmetry": "A", "area_percent_of_strongest": null, "kinetic_energy_and_motion": "Cu 53%, Zn 22%"}, {"frequency_cm-1": 92, "symmetry": "A", "area_percent_of_strongest": null, "kinetic_energy_and_motion": "Sn 33%, Zn 24%, Cu 21%"}, {"frequency_cm-1": 95, "symmetry": "A", "area_percent_of_strongest": null, "kinetic_energy_and_motion": "Cu 52%, Sn 22%"}, {"frequency_cm-1": 99, "symmetry": "A", "area_percent_of_strongest": null, "kinetic_energy_and_motion": "Cu 34%, Sn 28%, Zn 25%"}, {"frequency_cm-1": 140, "symmetry": "A", "area_percent_of_strongest": null, "kinetic_energy_and_motion": "Cu 66%"}, {"frequency_cm-1": 151, "symmetry": "A", "area_percent_of_strongest": null, "kinetic_energy_and_motion": "Cu 59%, Zn 25%"}, {"frequency_cm-1": 165, "symmetry": "A", "area_percent_of_strongest": null, "kinetic_energy_and_motion": "Cu 41%, Zn 35%, Sn 18%"}, {"frequency_cm-1": 173, "symmetry": "A", "area_percent_of_strongest": null, "kinetic_energy_and_motion": "Se 66%, Cu 30%"}, {"frequency_cm-1": 202, "symmetry": "A", "area_percent_of_strongest": null, "kinetic_energy_and_motion": "Se 54%, Zn 40%"}, {"frequency_cm-1": 223, "symmetry": "A", "area_percent_of_strongest": null, "kinetic_energy_and_motion": "Se 57%, Sn 32%"}, {"frequency_cm-1": 252, "symmetry": "A", "area_percent_of_strongest": null, "kinetic_energy_and_motion": "S 73%; stretches Cu–S"}, {"frequency_cm-1": 256, "symmetry": "A", "area_percent_of_strongest": null, "kinetic_energy_and_motion": "S 78%; stretches Cu–S"}, {"frequency_cm-1": 271, "symmetry": "A", "area_percent_of_strongest": null, "kinetic_energy_and_motion": "S 86%; stretches Cu–S"}, {"frequency_cm-1": 286, "symmetry": "A", "area_percent_of_strongest": null, "kinetic_energy_and_motion": "S 85%; stretches Zn–S and Cu–S"}, {"frequency_cm-1": 290, "symmetry": "A", "area_percent_of_strongest": null, "kinetic_energy_and_motion": "S 90%; stretches Cu–S"}, {"frequency_cm-1": 304, "symmetry": "A", "area_percent_of_strongest": null, "kinetic_energy_and_motion": "S 86%; stretches Zn–S and Cu–S"}, {"frequency_cm-1": 317, "symmetry": "A", "area_percent_of_strongest": null, "kinetic_energy_and_motion": "S 94%"}, {"frequency_cm-1": 320, "symmetry": "A", "area_percent_of_strongest": null, "kinetic_energy_and_motion": "S 83%, Sn 16%"}, {"frequency_cm-1": 333, "symmetry": "A", "area_percent_of_strongest": null, "kinetic_energy_and_motion": "S 84%, Sn 16%"}], "optical_modes_by_where_symmetry_allows_them": {"Raman and infrared": "21A"}, "mean_electronic_permittivity": 10.09}, "structure": {"cell": {"a": 5.484, "b": 5.479, "c": 6.722, "alpha": 114.16, "beta": 114.22, "gamma": 89.84}, "sites": [["Cu", "1a", 0, 0, 0], ["Cu", "1a", 0.2061, 0.736, 0.4715], ["Zn", "1a", 0.4732, 0.5179, 0.9916], ["Sn", "1a", 0.7311, 0.2601, 0.4845], ["Se", "1a", 0.5979, 0.1151, 0.7468], ["S", "1a", 0.1143, 0.6496, 0.7428], ["S", "1a", 0.3364, 0.3847, 0.2277], ["S", "1a", 0.8604, 0.8702, 0.2272]], "relaxed_in": "r²SCAN", "starting_structure": "a calculated one from the Materials Project"}, "ground_state": {"method": "r²SCAN", "program": "dft", "energy_above_hull_meV_per_atom": 13, "magnetic_order": "none"}, "notes_on_the_results": {"notes": ["In r²SCAN the least direct gap is only 0.37 eV, under our limit of 0.7 eV, below which a response of third order depends strongly on the gap, and may not be converged. So the lines' areas are unsettled, and nothing that rests on them counts as a value.", "By the unsettled areas, the line of largest area, at 317 cm⁻¹ and of symmetry A, has an efficiency of 49579 × 10⁻⁹ per cm and steradian, and 29% of the area of all the transverse lines. Together, they have 173301 × 10⁻⁹ per cm and steradian.", "The line at 223 cm⁻¹ is 81% as strong as the strongest, so a small error could make them change places.", "In the vibration at 317 cm⁻¹, with the largest move of an atom taken as 0.1 Å, the first-order changes of length include −0.03 to +0.05 Å for Cu–S (2.29 to 2.30 Å long), +0.03 to +0.06 Å for Zn–S (2.34 to 2.35 Å long), −0.10 to −0.07 Å for Sn–S (2.45 to 2.46 Å long) and +0.02 Å for Sn–Se (2.55 Å long).", "With a least direct gap of only 0.37 eV in r²SCAN, the Raman strengths are rough, and in our test a gap of 1.2 eV gave ZnO the wrong strongest line. They grow fast as a gap narrows, so any error in the gap shows in them, and a laser of 2.33 eV that is near the real gap, or above it, gives other strengths, by resonance.", "Polar modes are given at their transverse frequencies, with only the Raman area that is scattered within about 15 cm⁻¹ of those. Their longitudinal and oblique waves scatter at other frequencies, up to 347 cm⁻¹, and are left out of the lines, the total and the shares."]}, "run_times": {"this_property": ["r²SCAN DFPT Γ-point phonons, permittivity and Born charges with their ground state (8 atoms, 294 k-points, further k-points of its own for the field's response): 4.9 min on 16 vCPUs (AMD EPYC).", "r²SCAN DFPT Raman tensors and χ⁽²⁾ with their ground state (8 atoms, 100 k-points, 792-point k-mesh for the density and further k-points of its own for the field's response): 26 min on 16 vCPUs (AMD EPYC).", "Together these used 8.2 vCPU-hours."]}}